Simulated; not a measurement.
{"formula": "Cu3Ag", "space_group": "Imma", "property": "Bader charges", "method": {"name": "r²SCAN, with Bader's analysis of the density", "program": "our DFT code", "known_error": "In our tests on over 100 crystals, our DFT code's and VASP's mean charges of an element differed by 0.01 e in the median, and by about 0.3 e at most, in perchlorates, where our DFT code's match a calculation with all the electrons."}, "notes": ["Sites are numbered by element in the order of the structure's list, and are given only where an element's atoms differ by 0.05 e or more.", "A Bader charge is not an oxidation state: in a salt it's usually smaller, and in an alloy it also counts how the atoms share the space.", "Our own script averages the atoms' charges, and gives any maximum of the density on a bond between two like atoms of a non-metal or metalloid to those atoms.", "Electrons between the atoms, as in an electride, count as an atom's unless the density has a maximum there."], "caution": "The crystal's structure or ground state is in some doubt; see the notes after the results.", "values": {"mean_charges_e": {"Cu": 0.05, "Ag": -0.15}, "charges_of_unlike_sites_e": {"Cu1": 0.09, "Cu2": 0.03, "Cu3": 0.03}, "mean_basin_volumes_Å3": {"Cu": 12.0, "Ag": 15.8}}, "structure": {"cell": {"a": 3.701, "b": 3.755, "c": 14.896}, "sites": [["Cu", "4e", 0, 0.25, 0.071], ["Cu", "4e", 0, 0.25, 0.3065], ["Cu", "4e", 0, 0.25, 0.8059], ["Ag", "4e", 0, 0.25, 0.5676]], "relaxed_in": "r²SCAN", "starting_structure": "a calculated one from the Open Quantum Materials Database"}, "ground_state": {"method": "r²SCAN", "program": "our DFT code", "energy_above_hull_meV_per_atom": 87, "magnetic_order": "none"}, "notes_on_the_results": {"notes": ["The remaining notes are on the crystal's structure and ground state.", "Another structure of this formula, one from OQMD in space group P4/nmm, lies 30 meV per atom below the crystal."]}, "run_times": {"this_property": ["Our DFT code, r²SCAN single point with Bader charges (8 atoms, 1,125 k-points): 50 s on 4 vCPUs (AMD EPYC)."]}}